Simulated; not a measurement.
{"formula": "CsKTlBi", "space_group": "F-43m", "property": "spin–orbit splittings at the band edges", "method": {"name": "r²SCAN with spin–orbit coupling", "program": "dft", "known_error": "In our tests on 11 semiconductors with no atom heavier than tellurium, r²SCAN's split-off energies were typically 5% under the measured ones (in Carrier and Wei, arXiv:cond-mat/0403409), while its gaps are usually too narrow, and its spin splittings have had only one test against measurement (Sakano et al., arXiv:1205.3005)."}, "notes": ["The bands, and so the gap, were made self-consistent with spin–orbit coupling, with no atom moved.", "The remaining notes are on the crystal's structure and ground state.", "Without spin–orbit coupling, the gap in r²SCAN+rVV10 of a compound of Pb, Bi or Po can be far wider than the real one, as it is in PbTe and Bi₂Te₃.", "With spin–orbit coupling a gap in r²SCAN+rVV10 is usually too narrow, so it needn't be nearer the real one than the gap without."], "structure": {"cell": {"a": 8.475}, "sites": [["Cs", "4a", 0, 0, 0], ["K", "4c", 0.25, 0.25, 0.25], ["Tl", "4d", 0.75, 0.75, 0.75], ["Bi", "4b", 0.5, 0.5, 0.5]], "relaxed_in": "r²SCAN+rVV10", "starting_structure": "a calculated one from the Alexandria database"}, "values": {"r²SCAN_gap_without_the_coupling_eV": 0.13, "r²SCAN_gap_with_the_coupling_eV": 0.0}, "ground_state": {"method": "r²SCAN+rVV10", "program": "dft", "energy_above_hull_meV_per_atom": 48, "magnetic_order": "none"}, "notes_on_the_results": {"notes": ["With the coupling any gap is under 0.05 eV in this functional, so there are no band edges to tell of.", "The remaining notes are on the crystal's structure and ground state.", "Spin–orbit coupling takes the ground state's density of states at the Fermi level from 0.00 to 0.17 per eV per atom."]}, "run_times": {"this_property": ["r²SCAN single point, 2 runs (4 atoms): 6 s (7×7×7 k-mesh) and 7 s (4×4×4 k-mesh) on 4 vCPUs (Intel Xeon).", "r²SCAN single point with band energies, 2 runs (4 atoms, 6×6×6 k-mesh): 8 s (bands at 30 k-points) and 12 s (bands at 49 k-points) on 4 vCPUs (Intel Xeon).", "r²SCAN+SOC single point with band energies (4 atoms, 5×5×5 k-mesh, with a search for the band edges over many further k-points): 7 s on 16 vCPUs (Intel Xeon).", "Together these used 4.1 vCPU-minutes."]}}